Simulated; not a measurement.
{"property": "how strain changes a point defect's energies", "host": "zinc-blende CdTe", "formula": "CdTe", "defect": "Fe on a site of Cd", "symbol": "Fe_Cd", "method": "Plane-wave PAW DFT, in a supercell of 256 sites with one k-point away from Γ, Gaussian smearing of 0.01 eV and no symmetry, at 0 K and without vibrations, dispersion or spin–orbit coupling. Each charge starts from its own lowest site, structure and spin, which a search of many sites, rebonded shapes and random moves had found in r²SCAN and HSE06, without strain. HSE06 relaxed the atoms to 0.005 eV/Å without strain, and to 0.01 at each strain of the series. DD-r²SCAN and r²SCAN each moved the atoms again, without strain. Each method has its own lattice and elastic constants, and its cutoff's middle is 390 eV in HSE06, 570 eV in DD-r²SCAN and 570 eV in r²SCAN. DD-r²SCAN is a dielectric-dependent global hybrid on r²SCAN, whose 13.3% of exact exchange is the inverse of r²SCAN's optical permittivity. Each relaxed cell was searched for lower electronic states, with an open shell's net spin held. A strained one starts from the unstrained structure and magnetic order, so another form may come lower under strain. Dipoles come from the stress less the perfect supercell's, averaged over the defect's own symmetry.", "known_error": "Against measurements, and as a share of their mean size, HSE06 missed the volumes of 12 dopants in Si, Ge, GaAs and diamond by 20% on average, the pressure shifts of 16 levels in Si, Ge, GaAs and InP by 19%, and the traceless dipoles of 6 defects in Si and diamond by 26%, with every clear sign right. Most of those levels' shifts are largely the band's own. No other host was checked, and so no oxide or nitride.", "definitions": "Strain and stress are positive in tension. The conventional cell's a lies along x and its b in the plane of x and y, and tensors are listed as xx, yy, zz, yz, xz and xy. The elastic dipole is minus the formation energy's slope in the strain, with the atoms' chemical potentials fixed. The relaxation volume is that energy's slope in the pressure, where 1 Å³ is 6.24 meV/GPa. It's the crystal's change of volume at a fixed number of sites. An atom's listed neighbours are only its nearest, and may leave out bonds that are over about a tenth longer. Under biaxial strain the crystal is a film on the named plane with a free face, and under uniaxial stress a bar along the named direction with free sides, both by linear elasticity.", "notes": ["At some strains the program doubted the state or energy of the charge 0 (changed_orbitals)."], "host_crystal": {"space_group": "F-43m"}, "states": [{"charge": 0, "net_spin_μB": 4}], "agreement_of_the_methods": "Each of the defect's volumes and slopes has 3 methods. Of the 3 that aren't close to zero, they agree on every sign, and their range is a median 18% of the largest size.", "run_times": ["HSE06 relaxation and search for lower states of the perfect supercell, in the DFT code (256 atoms): 171 s on one H100.", "HSE06 relaxation and search for lower states, in the DFT code, 2 runs (256 atoms): 453 to 564 s each on one H100.", "HSE06 relaxations and searches for lower states under strain of the perfect supercell, in the DFT code, 3 runs (256 atoms): 313 to 651 s each on one H100.", "HSE06 relaxations and searches for lower states under strain, in the DFT code (256 atoms): 3,485 s on one H100.", "DD-r²SCAN relaxation and search for lower states of the perfect supercell, in the DFT code (256 atoms): 334 s on one H200.", "DD-r²SCAN relaxation and search for lower states, in the DFT code (256 atoms): 798 s on one H100.", "r²SCAN relaxation and search for lower states of the perfect supercell, in the DFT code (256 atoms): 602 s on 32 vCPUs (AMD EPYC).", "r²SCAN relaxation and search for lower states, in the DFT code (256 atoms): 4,925 s on 32 vCPUs (AMD EPYC 9755)."]}